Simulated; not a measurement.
{"formula": "CrFe14Ga", "space_group": "Cmmm", "property": "relaxed structure and formation energy", "method": {"name": "r²SCAN", "program": "dft", "known_error": "On magnetic metals in our tests, it missed measured formation enthalpies by 0.08 eV per atom and volumes by 2% on average. Its competing phases and elements may have used any of our builds. Put on one zero, their energies agreed within 0.13 meV per atom in nine of ten, but about one magnetic run in fifty ended in another state."}, "notes": ["A learned potential took the relaxation's first steps, and DFT finished it. No distortion of lower symmetry was looked for, except any that an order of spins or orbitals brings, so the crystal may be unstable against one.", "The hull is built from a list of measured and predicted phases of these elements, in the same method. Most of those were relaxed by a learned potential and then loosely by DFT, which in a few left the potential's cell as it was.", "In our tests the cohesive energies of 22 transition metals missed by 0.4 eV per atom on average, and a compound carries its elements' errors in proportion.", "The states at the Fermi level are averaged over about 0.1 eV.", "A label such as Fe1 counts that element's sites, in the structure's order.", "Our list of phases has no other structure of this formula, so none was compared.", "r²SCAN puts the magnetic metals Cr, Fe and Co too low in energy beside many of their compounds, so one that has been made can seem unstable, most of all where that element is among its competing phases. In our tests, the formation energies of CoSb, Co₂P, Zr₂Co, HfCo₂, FeGe, FeSi and Cr₃Si lay about 0.1 to 0.2 eV per atom above measured ones, but those of Pt's alloys with Cr or Fe (CrPt₃, FePt, FePt₃ and Fe₃Pt) lay about as far below.", "r²SCAN can give a metal moments that are too large, or that the real one lacks, and can choose the wrong order."], "values": {"formation_energy_eV_per_atom": -0.005, "energy_above_hull_meV_per_atom": 29, "cohesive_energy_eV_per_atom": 4.48, "band_gap_eV": 0.0, "states_at_fermi_level_per_eV_per_atom": 0.56, "unenhanced_sommerfeld_coefficient_mJ_per_K2_per_mol_of_atoms": 1.33, "density_g_per_cm3": 7.86, "volume_Å3_per_atom": 11.93, "magnetic_order": "ferrimagnetic", "kind_of_order_is_decided_in_this_method": true, "net_moment_μB_per_formula_unit": 33.45, "dimensions_of_bonding": 3, "is_polar": false, "nearest_neighbours_Å": {"Fe–Fe": 2.45, "Cr–Fe": 2.49, "Fe–Ga": 2.49}, "neighbours": {"Cr": "12 Fe (4 at 2.49, 4 at 2.52 and 4 at 2.86 Å) and 2 Ga at 2.92 Å", "Fe1, Fe2 and Fe4": "14 Fe (8 at 2.45 to 2.50 and 6 at 2.83 to 2.92 Å)", "Fe3": "10 Fe (4 at 2.48, 4 at 2.89 and 2 at 2.92 Å), 2 Cr at 2.49 Å and 2 Ga at 2.49 Å", "Fe5": "12 Fe (8 at 2.48 to 2.50 and 4 at 2.85 to 2.92 Å), 1 Ga at 2.83 Å and 1 Cr at 2.86 Å", "Fe6": "12 Fe (6 at 2.45 to 2.50 and 6 at 2.83 to 2.95 Å), 1 Cr at 2.52 Å and 1 Ga at 2.53 Å", "Ga": "12 Fe (4 at 2.49, 4 at 2.53 and 4 at 2.83 Å) and 2 Cr at 2.92 Å"}, "lowest_mixture_of_other_formulas": [{"formula": "Fe", "share_of_atoms": 0.562}, {"formula": "Fe5Ga", "space_group": "C2/m", "share_of_atoms": 0.375, "formation_energy_eV_per_atom": -0.09, "structure_is_by_analogy": true}, {"formula": "Cr", "share_of_atoms": 0.062}], "energy_above_that_mixture_meV_per_atom": 29}, "structure": {"cell": {"a": 5.847, "b": 8.085, "c": 8.073}, "sites": [["Cr", "2a", 0, 0, 0], ["Fe", "2c", 0.5, 0, 0.5], ["Fe", "2d", 0, 0, 0.5], ["Fe", "4e", 0.25, 0.25, 0], ["Fe", "4f", 0.25, 0.25, 0.5], ["Fe", "8n", 0, 0.2523, 0.2482], ["Fe", "8o", 0.2481, 0, 0.2554], ["Ga", "2b", 0.5, 0, 0]], "relaxed_in": "r²SCAN", "before_relaxation": {"source": "a calculated one from the Alexandria database", "space_group": "Cmmm", "cell": {"a": 5.809, "b": 8.024, "c": 8.003}, "sites": [["Cr", "2a", 0, 0, 0], ["Fe", "2c", 0.5, 0, 0.5], ["Fe", "2d", 0, 0, 0.5], ["Fe", "4e", 0.25, 0.25, 0], ["Fe", "4f", 0.25, 0.25, 0.5], ["Fe", "8n", 0, 0.2522, 0.2494], ["Fe", "8o", 0.2454, 0, 0.2525], ["Ga", "2b", 0.5, 0, 0]]}}, "notes_on_the_results": {"notes": ["The formation energy is relative to antiferromagnetic bcc Cr, ferromagnetic bcc Fe and α-Ga."]}, "run_times": {"relaxation_and_ground_state": ["The learned potential PET-OMat, first guess at the structure, which DFT may not use (16 atoms): 11 s on 4 vCPUs (Intel Xeon).", "r²SCAN single point (16 atoms, 48 k-points, spin-polarised): 93 s on 4 vCPUs (Intel Xeon).", "r²SCAN single point, 2 runs (16 atoms, 180 k-points, spin-polarised, light settings): 36 s to 2.5 min each on 16 vCPUs (AMD EPYC).", "r²SCAN relaxation, 2 runs (16 atoms, 240 k-points, spin-polarised): 28 s (5 steps) and 67 s (6 steps) on 16 vCPUs.", "r²SCAN single point (16 atoms, 180 k-points, light settings): 28 s on 4 vCPUs (Intel Xeon).", "r²SCAN single point, 88 runs (spin-polarised): from 7 s (16 atoms, 180 k-points, light settings) to 73 s (16 atoms, 1,152 k-points) on 16 vCPUs, summing to 41 min.", "r²SCAN single point with band energies (16 atoms, 1,152 k-points, bands at 193 k-points, spin-polarised): 87 s on 16 vCPUs (Intel Xeon).", "Together these used 13 vCPU-hours."]}}